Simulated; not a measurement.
{"formula": "Ag3Sn", "space_group": "I4/mmm", "property": "orbital make-up of the electronic states", "method": {"name": "r²SCAN, with Löwdin's projections of the states", "program": "our DFT code", "known_error": "In our tests on 61 crystals, our DFT code and VASP agreed within 0.05 eV on a centre and 1 point on a share nine times in ten, but another choice of orbitals often changes a share by 10 to 60% of itself, and typically moves a centre by 0.1 eV, or by 0.3 for an early metal's d and 0.7 for a metal's p."}, "notes": ["Our DFT code projects the states on free atoms' orbitals, made orthogonal by Löwdin's method, and our own script averages over energy, so counts and shares are approximate.", "A shell's centre is the mean energy of the middle 80% of its filled states, over all its element's atoms, and its marks are the means around their 10% and 90% points. Its count includes its share of the bonds, so a formally empty shell has one too.", "Energies are from the Fermi level, and states are counted down to −12 eV, or −17 for Sn 5s and Sn 5p. A shell may have gaps between its marks, so its centre is a mean and needn't be a level. Weight in a distant band can pull a mark far out, and the centre too.", "Densities of states are of both spins, and are converged to about 5%, except beside narrow peaks and in dips. Those at the Fermi level are averaged over about 0.1 eV, so beside a steep edge they take in its tail.", "The rest of the states lies in shells that aren't named, such as most elements' outer s, or in no orbital, as between the atoms. Most metals' empty p shells aren't projected on, so their neighbours' counts and shares take in part of that weight.", "These states are calculated without spin–orbit coupling, which would split Sn 5p.", "The remaining notes are on the crystal's structure and ground state.", "r²SCAN puts grey tin, the reference for Sn, about 0.1 eV per atom too far below white tin, the metal (against the real difference in Mehl et al., arXiv:2010.07168). So a metal's formation energy can be about 0.1 eV too high for each Sn atom, as our fit to measured intermetallics also finds, with a wide scatter. That changes its energy above the hull only where elemental Sn is a competing phase."], "caution": "The crystal's structure or ground state is in some doubt; see the notes after the results.", "values": {"filled_shells": {"Ag 4d": {"electrons_per_atom": 9.8, "centre_eV": -5.14, "lower_mark_eV": -6.2, "upper_mark_eV": -3.9}, "Sn 5s": {"electrons_per_atom": 1.7, "centre_eV": -7.51, "lower_mark_eV": -9.5, "upper_mark_eV": -1.7}, "Sn 5p": {"electrons_per_atom": 3.2, "centre_eV": -3.35, "lower_mark_eV": -6.5, "upper_mark_eV": -0.5}}, "states_at_the_fermi_level_per_eV_per_atom": 0.3, "mean_states_per_eV_per_atom_in_ranges_from_the_fermi_level": {"−1.5 to 0 eV": 0.3, "−0.3 to 0 eV": 0.27, "0 to 0.3 eV": 0.28, "0 to 1.5 eV": 0.28}, "shares_at_the_fermi_level_percent": {"Sn 5p": 54, "Ag 4d": 14, "Sn 5s": 8, "the rest": 25}, "states_at_the_fermi_level_per_eV_per_atom_of_its_element": {"Ag 4d": 0.057, "Sn 5s": 0.09, "Sn 5p": 0.64}}, "structure": {"cell": {"a": 4.24, "c": 8.396}, "sites": [["Ag", "2a", 0, 0, 0], ["Ag", "4d", 0, 0.5, 0.25], ["Sn", "2b", 0, 0, 0.5]], "relaxed_in": "r²SCAN", "starting_structure": "a calculated one from the Alexandria database"}, "ground_state": {"method": "r²SCAN", "program": "our DFT code", "energy_above_hull_meV_per_atom": 42, "magnetic_order": "none"}, "notes_on_the_results": {"notes": ["Within 1.5 eV of the Fermi level the density of states, per eV and atom and averaged over about 0.1 eV, is highest (0.35) at +0.70 eV. Within 1.5 eV of the Fermi level it is lowest (0.23) at +1.45 eV.", "The remaining notes are on the crystal's structure and ground state.", "Another structure of this formula, one built by analogy in space group Cmcm, lies 23 meV per atom below the crystal.", "Another structure of this formula, a measured one (COD 9011118) in space group Pmmn, lies 21 meV per atom below the crystal."]}, "run_times": {"this_property": ["Our DFT code, r²SCAN single point with density of states (4 atoms, 9×9×9 k-mesh, 17×17×17 k-mesh for the density of states): 21 s on 4 vCPUs (AMD EPYC)."]}}